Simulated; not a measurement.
{"formula": "GeSe2", "space_group": "P2_1/c", "property": "electronic permittivity and Born charges", "method": {"name": "HSE06 perturbation theory, with the ions held, on the structure from r²SCAN+rVV10", "program": "dft", "known_error": "In our tests of HSE06 on 19 crystals without moments, the electronic permittivity was typically 2% from the measured one, and at worst 35% too low."}, "notes": ["Those differ slightly, which adds to the error of any difference between the runs, and can by itself fail a check.", "The structure's stability wasn't tested in HSE06.", "The remaining notes are on the crystal's structure and ground state.", "A real form can lie above another if it is made at high pressure or temperature. DFT can also misrank two forms, as r²SCAN puts rutile above anatase, and hcp Co above bcc.", "The gap in r²SCAN+rVV10 is typically 20 to 30% too narrow, by our tests."], "caution": "Some of these results are doubtful; see the notes after them.", "structure": {"cell": {"a": 7.035, "b": 16.937, "c": 11.844, "beta": 90.84}, "sites": [["Ge", "4e", 0.1708, 0.1492, 0.2772], ["Ge", "4e", 0.1592, 0.5005, 0.2994], ["Ge", "4e", 0.342, 0.1537, 0.7216], ["Ge", "4e", 0.326, 0.6903, 0.2269], ["Se", "4e", 0.0824, 0.6605, 0.0948], ["Se", "4e", 0.1585, 0.2449, 0.1334], ["Se", "4e", 0.174, 0.0223, 0.1927], ["Se", "4e", 0.2296, 0.116, 0.9019], ["Se", "4e", 0.2774, 0.0358, 0.6195], ["Se", "4e", 0.326, 0.6775, 0.791], ["Se", "4e", 0.3278, 0.6071, 0.3863], ["Se", "4e", 0.4259, 0.1705, 0.4034]], "relaxed_in": "r²SCAN+rVV10", "starting_structure": "a calculated one from the Materials Project"}, "values": {"electronic_permittivity": null, "refractive_index": null, "principal_refractive_indices": null, "birefringence": null, "reflectance_below_the_gap": null, "electronic_polarisability_Å3_per_formula_unit": null, "electronic_permittivity_tensor": null, "born_charges_e": null}, "ground_state": {"method": "r²SCAN+rVV10", "program": "dft", "energy_above_hull_meV_per_atom": 9, "magnetic_order": "none"}, "notes_on_the_results": {"notes": ["The numbers that follow are only as calculated, and are too unsure to count as results. The response to a field didn't converge with the k-points of our usual mesh, and a run on a finer one gave no result.", "Electronic permittivity ε∞, with the ions held: 6.06 along b, and from 4.54 to 5.54 in the plane of a and c, with a mean of 5.38. Well below the gap and above the vibrations, the mean gives a refractive index of 2.319, and the birefringence is 0.330. Light that passes straight through the layers has indices of 2.351 and 2.461, which differ by 0.110.", "Born charges in e, as means over directions, with their range over an element's sites: Ge +2.35 to +2.44, Se −1.34 to −0.95.", "The remaining notes are on the crystal's structure and ground state.", "The crystal lies 9 meV per atom above another structure of this formula, one from the Materials Project in space group I-42d, whose strongest bonds, judged by their lengths, form a three-dimensional network."]}, "run_times": {"this_property": ["HSE06 single point (48 atoms, 4 k-points): 1.9 min on 16 vCPUs (AMD EPYC).", "HSE06 DFPT permittivity and Born charges with their ground state (48 atoms, 4 k-points): 6.9 h on 32 vCPUs (AMD EPYC).", "r²SCAN DFPT permittivity and Born charges with their ground state (48 atoms, 4 k-points): 16 min on 16 vCPUs (AMD EPYC).", "r²SCAN DFPT permittivity and Born charges with their ground state (48 atoms, 12 k-points, 30-point k-mesh for the density and further k-points of its own for the field's response): 14 min on 16 vCPUs (Intel Xeon).", "HSE06 DFPT permittivity and Born charges with their ground state, out of memory (48 atoms, 16 k-points): 87 min on 32 vCPUs (AMD EPYC).", "Together these used 277 vCPU-hours."]}}